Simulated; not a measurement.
{"formula": "Hg2Ge2AsP3", "space_group": "C2", "property": "elastic stiffness", "method": {"name": "r²SCAN, from the stresses under strains of about 2% with the atoms relaxed, at 0 K", "program": "dft", "known_error": "In our tests of r²SCAN on semiconductors and insulators without moments, the bulk modulus was typically 6% from the measured one (167 crystals), and the shear modulus 4%, mostly too high (57)."}, "notes": ["The constants are the independent ones, in Voigt's notation, with x along a and y in the plane of a and b.", "The first three moduli are a polycrystal's, as Hill's means of Reuss's and Voigt's bounds, and they give the sound speeds and the Debye temperature. The hydrostatic bulk modulus is a single crystal's, in the limit of zero pressure. The minimum conductivity is Cahill's estimate of what vibrations alone would carry in the same solid fully disordered, at high temperature, and isn't the crystal's.", "An elastically stable crystal can still have unstable vibrations.", "The values leave out spin–orbit coupling.", "The remaining notes are on the crystal's structure and ground state.", "The ground state's two gaps alone don't show whether spin–orbit coupling has inverted the bands."], "caution": "The crystal's structure or ground state is in some doubt; see the notes after the results.", "values": {"bulk_modulus_GPa": 70.7, "shear_modulus_GPa": 37.7, "young_modulus_GPa": 96.1, "poisson_ratio": 0.27, "elastically_stable": true, "elastic_constants_GPa": {"C11": 120, "C12": 54.3, "C13": 36.7, "C22": 105, "C23": 52.9, "C33": 124, "C44": 49.0, "C55": 32.4, "C66": 50.4, "C15": -14.2, "C25": 1.3, "C35": 11.0, "C46": -0.4}, "density_g_per_cm3": 6.42, "hydrostatic_bulk_modulus_GPa": 70.7, "bulk_modulus_bounds_GPa": [70.7, 70.7], "shear_modulus_bounds_GPa": [35.5, 40.0], "universal_anisotropy_index": 0.64, "bulk_over_shear_modulus": 1.87, "young_moduli_along_x_y_z_GPa": [82.6, 68.5, 91.4], "linear_compressibilities_along_x_y_z_per_TPa": [4.87, 4.68, 4.61], "longitudinal_sound_speed_km_per_s": 4.34, "transverse_sound_speed_km_per_s": 2.42, "mean_sound_speed_km_per_s": 2.7, "debye_temperature_K": 282, "minimum_lattice_thermal_conductivity_W_per_m_K": 0.63}, "structure": {"cell": {"a": 12.421, "b": 5.773, "c": 5.803, "beta": 117.37}, "sites": [["Hg", "4c", 0.1303, 0, 0.8684], ["Ge", "4c", 0.1263, 0.4854, 0.38], ["As", "2a", 0, 0.7164, 0], ["P", "2b", 0, 0.2701, 0.5], ["P", "4c", 0.2494, 0.2365, 0.282]], "relaxed_in": "r²SCAN", "starting_structure": "a calculated one from the Open Quantum Materials Database"}, "ground_state": {"method": "r²SCAN", "program": "dft", "energy_above_hull_meV_per_atom": 22, "magnetic_order": "none"}, "notes_on_the_results": {"notes": ["The remaining notes are on the crystal's structure and ground state.", "In r²SCAN, a gap as narrow as this crystal's is often half the real one, or less."]}, "run_times": {"this_property": ["r²SCAN relaxation in a fixed cell for the elastic constants, 2 runs (8 atoms, 12×12×12 k-mesh): 34 s (5 steps) and 83 s (6 steps) on one H100 GPU.", "r²SCAN relaxation in a fixed cell for the elastic constants, 6 runs (8 atoms, 12×12×12 k-mesh): from 2.1 min (5 steps) to 9.8 min (6 steps) on 16 vCPUs, summing to 30 min.", "Together these used 8.0 vCPU-hours and 2.0 min of an H100."]}}